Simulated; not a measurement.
{"formula": "Zr6Ni16Si7", "space_group": "Fm-3m", "property": "phonon-limited electrical resistivity", "method": {"name": "Harmonic phonons and their coupling to the electrons by linear response in r²SCAN, without spin–orbit coupling, and then the Boltzmann equation, whose result our own script scales to the converged plasma energy", "program": "dft", "known_error": "In our tests it gave 0.35 to 1.6 times the measured resistivities of 37 compounds, and typically 0.85 times."}, "notes": ["The mesh of phonons stands for a supercell 11 Å wide. The electrons' smearing of 0.4 eV, with which the phonons were calculated, can hide a weak charge-density wave. For the sums over the Fermi surface, the phonons and their coupling were interpolated onto a much denser mesh.", "The wire is a square one along an edge of the cubic cell, whose walls scatter every electron diffusely. Wires in other directions may differ: in our two tests on cubic metals, they gave up to 7% more in NiAl, and about twice as much in ReO₃.", "In our tests on 20 superconductors, λ in r²SCAN was typically 1.5 times the value inferred from experiment."], "caution": "Some of these results are doubtful; see the notes after them.", "structure": {"cell": {"a": 11.389}, "sites": [["Zr", "24e", 0.2921, 0, 0], ["Ni", "32f", 0.1184, 0.1184, 0.1184], ["Ni", "32f", 0.3305, 0.3305, 0.3305], ["Si", "4a", 0, 0, 0], ["Si", "24d", 0, 0.25, 0.25]], "relaxed_in": "r²SCAN", "starting_structure": "a calculated one from the Materials Project"}, "values": {"resistivity_300K_microohm_cm": 71, "resistivity_rise_300K_percent_per_K": 0.39, "resistivity_77K_microohm_cm": 7.5, "resistivity_of_8nm_wire_along_best_of_three_axes_300K_microohm_cm": 100, "current_weighted_mean_free_path_300K_nm": 4.1, "drude_lifetime_300K_fs": 20, "electronic_thermal_conductivity_by_wiedemann_franz_300K_W_per_m_K": 10, "plasma_energy_eV": 1.9, "root_mean_square_fermi_speed_1e6_m_per_s": 0.18, "states_of_both_spins_at_fermi_level_per_eV_per_atom": 0.52, "electron_phonon_coupling_lambda": 0.24, "transport_electron_phonon_coupling": 0.25, "phonon_energy_below_which_half_of_the_transport_coupling_lies_meV": 24, "phonon_energy_below_which_half_of_the_resistivity_at_77K_lies_meV": 21}, "ground_state": {"method": "r²SCAN", "program": "dft", "energy_above_hull_meV_per_atom": 0, "magnetic_order": "none"}, "notes_on_the_results": {"notes": ["The density of states is averaged over much less than 0.1 eV, and a mean over that range differs from it.", "In μΩ cm, the resistivity is 1207 times the transport coupling, λ_tr, over the square of the plasma energy in eV, times 0.92 for how fully 300 K excites the phonons, and times 0.90 for the rest: the current favours the states that scatter least, and the bands change within kT of the Fermi level. The rise with temperature and the value at 77 K are by Ziman's formula, which at 77 K lay 10 to 80% above the full Boltzmann equation in our tests.", "The mean free path isn't scaled to the converged plasma energy, and its convergence with the mesh for the Fermi surface wasn't checked. With an eighth of the points on the mesh for the Fermi surface, the resistivity comes out within 1%, and the wire's differs by under 1%. The full mesh's density of states is within 3% of the converged one. The phonons' own mesh wasn't refined. At q = (0.5, 0.5, 0.5) in the reciprocal axes of the cell that is given, where a distortion would double the primitive cell, the phonons are merely interpolated, so an instability there could be missed."]}, "run_times": {"this_property": ["r²SCAN single point, 2 runs (29 atoms): 10 s (3×3×3 k-mesh) and 22 s (6×6×6 k-mesh) on 4 vCPUs.", "r²SCAN relaxation (29 atoms, 5×5×5 k-mesh, 2 steps): 8 s on 16 vCPUs (AMD EPYC).", "r²SCAN DFPT electron–phonon coupling with its ground state, Boltzmann resistivity and Eliashberg equations (29 atoms, 108 k-points, 4-point q-mesh, 2,048-point fine k- and q-mesh): 2.9 h on 60 vCPUs (Intel Xeon).", "Together these used 177 vCPU-hours."]}}